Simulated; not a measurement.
{"formula": "Sr5Si2N6", "space_group": "C2/m", "property": "relaxed structure and formation energy", "method": {"name": "r²SCAN", "program": "dft", "known_error": "On compounds other than oxides and halides in our tests, it missed measured formation enthalpies by 0.06 eV per atom and volumes by 1.6% on average. Its competing phases and elements may have used any of our builds. Put on one zero, their energies agreed within 0.13 meV per atom in nine of ten, but about one magnetic run in fifty ended in another state."}, "notes": ["A learned potential took the relaxation's first steps, and DFT finished it. No distortion of lower symmetry was looked for, except any that an order of spins or orbitals brings, so the crystal may be unstable against one.", "The hull is built from a list of measured and predicted phases of these elements, in the same method. Most of those were relaxed by a learned potential and then loosely by DFT, which in a few left the potential's cell as it was.", "A label such as Sr1 counts that element's sites, in the structure's order.", "The formation energy is relative to fcc Sr (ferromagnetic in r²SCAN, unlike the real metal; the moments lower that metal by about 8 meV per Sr atom), diamond Si and N₂ molecules.", "The gap in r²SCAN is typically 20 to 30% too narrow, by our tests."], "values": {"formation_energy_eV_per_atom": -1.175, "energy_above_hull_meV_per_atom": 21, "cohesive_energy_eV_per_atom": 4.79, "band_gap_eV": 2.35, "gap_is_direct": false, "least_direct_gap_eV": 2.43, "density_g_per_cm3": 4.47, "volume_Å3_per_atom": 16.53, "magnetic_order": "none", "dimensions_of_bonding": 3, "is_polar": false, "nearest_neighbours_Å": {"Si–N": 1.75, "Sr–N": 2.51}, "neighbours": {"Sr1": "6 N (2 at 2.64, 2 at 2.79 and 2 at 3.11 Å) [2 more N at 3.50 Å]", "Sr2": "6 N (2 at 2.53, 2 at 2.61 and 2 at 3.04 Å) and 2 Si at 3.02 Å [2 more N at 3.56 Å]", "Sr3": "5 N (2 at 2.52, 2 at 2.58 and 1 at 2.78 Å) [distorted SrN₅ square pyramid]", "Sr4": "6 N at 2.51 to 3.02 Å", "Si1": "4 N (2 at 1.75 and 2 at 1.83 Å) [SiN₄ tetrahedron, angles 91 to 115°]", "Si2": "4 N (2 at 1.75, 1 at 1.79 and 1 at 1.84 Å) and 1 Si at 2.44 Å [SiN₄ tetrahedron, angles 96 to 114°]", "N1": "2 Si at 1.79 and 1.84 Å (84° apart) and 4 Sr (2 at 2.77 and 2 at 3.11 Å)", "N2": "2 Si at 1.83 Å (89° apart) and 5 Sr (1 at 2.78, 2 at 3.02 and 2 at 3.04 Å)", "N3": "1 Si at 1.75 Å and 5 Sr (4 at 2.52 to 2.61 and 1 at 2.98 Å)", "N4": "1 Si at 1.75 Å and 5 Sr at 2.51 to 2.79 Å"}, "shortest_distances_of_other_pairs_Å": {"Sr–Sr": 3.33}, "lowest_mixture_of_other_formulas": [{"formula": "Sr7SiN6", "space_group": "Pbcn", "share_of_atoms": 0.538, "formation_energy_eV_per_atom": -0.924, "structure_is_from": "the Materials Project"}, {"formula": "SrSiN2", "space_group": "P2_1/c", "share_of_atoms": 0.462, "formation_energy_eV_per_atom": -1.391, "structure_is_from": "the Materials Project"}], "energy_above_that_mixture_meV_per_atom": -35}, "structure": {"cell": {"a": 6.623, "b": 10.349, "c": 12.771, "beta": 100.88}, "sites": [["Sr", "4g", 0, 0.1879, 0], ["Sr", "4h", 0, 0.2352, 0.5], ["Sr", "4i", 0.0945, 0, 0.7029], ["Sr", "8j", 0.0589, 0.3274, 0.7639], ["Si", "4i", 0.3334, 0, 0.4306], ["Si", "4i", 0.3533, 0, 0.9263], ["N", "4i", 0.3671, 0, 0.0677], ["N", "4i", 0.3932, 0, 0.5767], ["N", "8j", 0.2103, 0.1394, 0.3736], ["N", "8j", 0.247, 0.1417, 0.8648]], "relaxed_in": "r²SCAN", "before_relaxation": {"source": "a guess, made by putting other elements into another crystal's structure, and relaxing or resizing it with learned potentials", "space_group": "C2/m", "cell": {"a": 6.601, "b": 10.401, "c": 12.693, "beta": 100.51}, "sites": [["Sr", "4g", 0, 0.19, 0], ["Sr", "4h", 0, 0.236, 0.5], ["Sr", "4i", 0.0929, 0, 0.7032], ["Sr", "8j", 0.057, 0.3268, 0.7636], ["Si", "4i", 0.333, 0, 0.4315], ["Si", "4i", 0.3521, 0, 0.9267], ["N", "4i", 0.3675, 0, 0.0691], ["N", "4i", 0.3941, 0, 0.5782], ["N", "8j", 0.2104, 0.1384, 0.3746], ["N", "8j", 0.2455, 0.1409, 0.8653]]}}, "notes_on_the_results": {"notes": ["Through its 5 to 6 N, each Sr shares faces with 0 to 2 Sr and 0 to 2 Si, edges with 3 to 7 Sr and 0 to 2 Si, and corners with 6 to 12 Sr (Sr–N–Sr 89 to 165°) and 2 to 4 Si. Through its 4 N, Si1 shares faces with 2 Sr, edges with 3 Sr and 1 Si, and corners with 8 Sr. Through its 4 N, Si2 shares edges with 5 Sr and 1 Si, and corners with 8 Sr.", "The crystal lies 21 meV per atom above another structure of this formula, one from the Materials Project in space group C2/c. That structure has a formation energy of −1.197 eV per atom and 16.6 Å³ per atom, and is listed with 26 atoms in its primitive cell. On its own mesh of k-points, that structure's gap is 1.8 eV in r²SCAN.", "The relaxed crystal is itself among the listed phases, one built by analogy with a form of Ca₅Si₂N₆.", "No moments survive from a start with parallel spins.", "The band gap is indirect, from a point near k = (0.16, 1, 0.12) to Γ. The least direct gap lies at Γ. Here k is in the reciprocal axes of the conventional cell."]}, "run_times": {"relaxation_and_ground_state": ["The learned potential PET-MAD, first guess at the structure, which DFT may not use (26 atoms): 19 s on 4 vCPUs (AMD EPYC).", "r²SCAN single point, 2 runs (26 atoms): 7 s (32 k-points, spin-polarised) and 12 s (108 k-points) on 16 vCPUs (AMD EPYC).", "r²SCAN relaxation (26 atoms, 32 k-points, 6 steps): 14 s on 16 vCPUs (AMD EPYC).", "r²SCAN single point with band energies, 2 runs (26 atoms, 32 k-points): 9 s (bands at 22 k-points) and 18 s (bands at 81 k-points) on 16 vCPUs (AMD EPYC).", "Together these used 17 vCPU-minutes."]}}